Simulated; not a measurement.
{"formula": "Hg3Se2S", "space_group": "Cmc2_1", "property": "band gap", "method": {"name": "HSE06, without phonons or spin–orbit coupling, but for the values that name the coupling", "program": "dft"}, "notes": ["The change that spin–orbit coupling makes to the gap is from HSE06 made self-consistent with it.", "In our tests on 16 gaps under 4 eV, HSE06 with the coupling was 0.2 eV narrower than measured on average, and it can be 1 eV narrower in an ionic crystal."], "caution": "Some of these results are doubtful; see the notes after them.", "structure": {"cell": {"a": 12.867, "b": 7.407, "c": 7.009}, "sites": [["Hg", "4a", 0, 0.1567, 0], ["Hg", "8b", 0.1621, 0.3294, 0.4802], ["Se", "8b", 0.1648, 0.3302, 0.8613], ["S", "4a", 0, 0.1639, 0.3638]], "relaxed_in": "r²SCAN+rVV10", "starting_structure": "a calculated one from the Alexandria database"}, "values": {"band_gap_eV": 0.07, "gap_type": "direct", "valence_top_at": "Γ", "conduction_bottom_at": "Γ", "least_direct_gap_eV": 0.07, "band_gap_with_spin_orbit_eV": 0.0}, "ground_state": {"method": "r²SCAN+rVV10", "program": "dft", "energy_above_hull_meV_per_atom": 35, "band_gap_eV": 0.0, "band_gap_with_spin_orbit_eV": 0.0, "magnetic_order": "none"}, "notes_on_the_results": {"notes": ["With the coupling, any gap is under 0.05 eV.", "The remaining notes are on the crystal's structure and ground state.", "The ground state's bands, in r²SCAN+rVV10, touch or overlap only slightly, and that functional can close a real gap."], "on_the_method": {"known_error": "In our tests on 27 semiconductors to which it gave under 1 eV, HSE06 missed the measured gap by 0.2 eV on average."}}, "run_times": {"this_property": ["HSE06 single point with band energies, 7 runs (12 atoms): from 86 s (3×3×3 k-mesh, bands at 3 k-points) to 5.3 min (60 k-points, bands at 5 k-points) on 16 vCPUs (AMD EPYC), summing to 19 min.", "HSE06+SOC single point with band energies (12 atoms, 3×3×3 k-mesh, bands at 1 k-point): 7.6 min on 16 vCPUs (AMD EPYC).", "Together these used 7.2 vCPU-hours."]}}